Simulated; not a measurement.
{"material": "amorphous Si₂₉In₂₀Te₅₁", "nominal_atomic_percent": {"In": 20.0, "Si": 29.0, "Te": 51.0}, "how_its_cells_were_made": "A learned potential (a NEP) cooled 6 melts of about 100 atoms (starting temperature 1200 K) at 0.7 K/ps, under 0.3 GPa, and another, PET-MAD, annealed them. VASP, in r²SCAN+rVV10 without spin, then relaxed each glass's atoms and volume at 0 K. The melts were cooled under a load, which was chosen to bring six trial glasses near their measured densities. So fast a quench leaves more disorder than a real glass has, and the composition may really crystallise or unmix.", "cells": 6, "density": {"method": "The volume that VASP's r²SCAN+rVV10 gave after the learned potential's quench.", "known_error": "It was about 4% under the measured density in 32 chalcogenide glasses and films.", "g_per_cm3": 4.87}, "thermal_conductivity": {"method": "Calculated by the harmonic theory of Allen and Feldman, in r²SCAN+rVV10 without spin, by our plane-wave PAW DFT code. That relaxed each cell's atoms again at its volume, to 0.003 eV/Å, and found its force constants by perturbation theory, at 300 eV and Γ. They were interpolated to 4×4×4 wavevectors, with the long-ranged forces of the Born charges. Those forces are left out in cells 1 and 5, and the levels there are smeared by 0.05 eV. A mode's diffusivity sums its couplings to the others by the heat flux, and we gave that sum's delta function a Gaussian's standard deviation of 0.33 to 0.34 meV, which is four spacings of the lower half of the modes. The modes have Bose–Einstein statistics, and the structure is frozen at every temperature. Anharmonicity, the long free paths of sound waves, any electrons' heat and a film's interfaces are left out.", "known_error": "It usually reads low, and it failed its check on changes. For about 35 chalcogenide glasses and films at room temperature, it gave a median of about 0.75 of the measured value, and 0.6 to 1.15 for eight in ten. Most bulk selenides read about 0.7, as did Ge₂Sb₂Te₅, the best-measured film, while one laboratory's films and two Te-rich glasses mostly read high. It followed the changes among bulk Ge–Ga–Se glasses, but among like tellurides it did worse than assuming none. Other temperatures are unchecked, and many such glasses soften or crystallise below 600 K.", "numerical_tests": "In tests on about ten chalcogenide cells, another k-point moved the value at 300 K by up to 4%, and the recommended 500 eV by about 1% at most. Leaving out the Born charges' forces lowered it by 2 to 6%. VASP's force constants, with our own sum, gave 7% more in one cell. Twice the atoms moved GeSe₂'s by −1 ± 3%.", "at_300_k_w_per_m_k": 0.129, "its_standard_error_over_the_cells": 0.003, "by_cell_at_300_k_w_per_m_k": {"1": 0.121, "2": 0.122, "3": 0.125, "4": 0.128, "5": 0.139, "6": 0.138}, "thermal_diffusivity_at_300_k_mm2_per_s": 0.109, "by_temperature_w_per_m_k": {"100 K": 0.12, "150 K": 0.125, "200 K": 0.127, "250 K": 0.128, "300 K": 0.129, "400 K": 0.129, "500 K": 0.13, "600 K": 0.13}, "notes_on_the_results": {"cautions": ["Cell 1: Its response to a field was very uneven, or off by over 10% by the program's estimate, so it was run again without the field."]}}, "minimum_thermal_conductivity": {"method": "Cahill and Pohl's formula, for comparison, with the speeds of sound from Voigt's averages of VASP's r²SCAN+rVV10 elastic constants. For those a learned potential proposed how the ions follow a strain.", "known_error": "It reads high. For about 35 chalcogenides, the value at 300 K was a median 1.3 times the measured one, and 1.1 to 2.1 for eight in ten. Such cells' Young's moduli average about 14% under the measured ones, so the speeds are probably a little low.", "longitudinal_and_transverse_speeds_km_per_s": [2.62, 1.45], "at_300_k_w_per_m_k": 0.29, "at_high_temperature_w_per_m_k": 0.3}, "thermodynamics": {"method": "Our harmonic sums over the same r²SCAN+rVV10 modes of our DFT code, at constant volume.", "known_error": "They weren't checked against measurements. They leave out anharmonicity, expansion, the glass transition and the configurational entropy.", "heat_capacity_j_per_g_k": {"100 K": 0.179, "150 K": 0.208, "200 K": 0.225, "250 K": 0.235, "300 K": 0.242, "400 K": 0.249, "500 K": 0.252, "600 K": 0.254}, "vibrational_entropy_at_300_k_j_per_k_and_mole_of_atoms": 42.3, "zero_point_energy_mev_per_atom": 28.8}, "vibrations": {"method": "Our sums over the same harmonic r²SCAN+rVV10 modes and Allen–Feldman diffusivities of our DFT code, with the cells pooled. A participation ratio is 1 where all atoms share a mode's energy equally.", "known_error": "They weren't checked against measurements. In four cells of various glasses, VASP's wavenumbers agreed within about 5 cm⁻¹ (root mean square). So small a cell describes the lowest band poorly, and overstates a localised mode's participation ratio.", "columns": ["per cent of the modes", "their mean diffusivity in mm²/s", "per cent of the conductivity at 300 K", "their mean participation ratio at Γ", "per cent of the infrared intensity at Γ, by the Born charges of cells 2, 3, 4 and 6"], "by_wavenumber_per_cm": {"0 to 50": [19.8, 0.258, 50.2, 0.33, 4.6], "50 to 100": [29.4, 0.136, 38.8, 0.35, 13.9], "100 to 150": [16.6, 0.048, 7.5, 0.21, 16.0], "150 to 200": [8.2, 0.018, 1.4, 0.1, 12.2], "200 to 250": [2.8, 0.008, 0.2, 0.12, 4.8], "250 to 300": [3.4, 0.01, 0.3, 0.1, 7.5], "300 to 350": [7.0, 0.015, 0.8, 0.06, 21.8], "350 to 400": [5.8, 0.013, 0.6, 0.06, 14.3], "400 to 450": [3.3, 0.004, 0.1, 0.07, 3.2], "450 to 500": [3.2, 0.004, 0.1, 0.06, 1.7], "500 to 550": [0.5, 0.003, 0.0, 0.04, 0.1]}}, "dielectric_response": {"method": "Perturbation theory in r²SCAN+rVV10 by our DFT code, on one shifted k-point, with the ions' part from the harmonic modes at Γ. One soft mode can dominate that part in a cell, so these are medians over cells 2, 3, 4 and 6.", "known_error": "These weren't checked against measurements, and defect levels in a quenched cell's gap can inflate them. In 99 chalcogenide cells the electronic constant was a median 6% above that of a method in VASP, and the static one 9%. In cells 2, 3, 4 and 6, the program warned that the k-points may be too few for this response.", "electronic_dielectric_constant": 12.2, "static_dielectric_constant": 19.2, "mean_born_charges_e": {"In": 2.54, "Si": 1.14, "Te": -1.64}}, "run_times": ["r²SCAN+rVV10 relaxation, perturbation theory with a field and Allen–Feldman sums in our DFT code, 5 runs (100 atoms): 852 to 1,036 s each on 16 vCPUs (AMD EPYC).", "r²SCAN+rVV10 relaxation, perturbation theory and Allen–Feldman sums in our DFT code, 2 runs (100 atoms): 791 to 870 s each on 16 vCPUs (AMD EPYC)."]}